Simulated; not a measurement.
{"formula": "Li2PrCoH8", "space_group": "P-3m1", "property": "relaxed structure and formation energy", "method": {"name": "r²SCAN", "program": "our DFT code", "known_error": "On compounds of trivalent lanthanides with 4f in the core in our tests, it missed measured volumes by 1.5% and five formation enthalpies by 0.1 eV per atom on average. Its competing phases and elements may have used any of our builds. Put on one zero, their energies agreed within 0.13 meV per atom in nine of ten, but about one magnetic run in fifty ended in another state."}, "notes": ["A learned potential took the relaxation's first steps, and DFT finished it. No distortion of lower symmetry was looked for, except any that an order of spins or orbitals brings, so the crystal may be unstable against one.", "The hull is built from a list of measured and predicted phases of these elements, in the same method. Most of those were relaxed by a learned potential and then loosely by DFT, which in a few left the potential's cell as it was.", "The formation energy leaves out zero-point energy, which matters with so much hydrogen.", "A label such as H1 counts that element's sites, in the structure's order.", "Our list of phases has no other structure of this formula, so none was compared.", "Pr is calculated as trivalent, with its 4f electrons held in the core, so their moment and levels are left out. Its PAW file is pslibrary's, regenerated with an added f projector that was set by agreement with VASP.", "Holding 4f in the core leaves false steps in formation energy from one lanthanide to the next. The energy above the hull mostly cancels these steps. A frozen 4f shell overstates the lanthanides' contraction. In our r²SCAN tests against measured cells, insulators' volumes were typically 2% too large with Pr or Nd and 1 to 2% too small with Dy to Tm, against 0.5% too large with Y, La or Lu.", "The gap in r²SCAN is typically 20 to 30% too narrow, by our tests."], "structure": {"cell": {"a": 4.372, "c": 6.057}, "sites": [["Li", "2d", "1/3", "2/3", 0.3926], ["Pr", "1a", 0, 0, 0], ["Co", "1b", 0, 0, 0.5], ["H", "2d", "1/3", "2/3", 0.0583], ["H", "6i", 0.1618, 0.8382, 0.6475]], "relaxed_in": "r²SCAN", "before_relaxation": {"source": "a calculated one from the Alexandria database", "space_group": "P-3m1", "cell": {"a": 4.35, "c": 6.018}, "sites": [["Li", "2d", "1/3", "2/3", 0.3916], ["Pr", "1a", 0, 0, 0], ["Co", "1b", 0, 0, 0.5], ["H", "2d", "1/3", "2/3", 0.0511], ["H", "6i", 0.1642, 0.8358, 0.6497]]}}, "values": {"formation_energy_eV_per_atom": -0.463, "energy_above_hull_meV_per_atom": 0, "band_gap_eV": 1.49, "gap_is_direct": false, "least_direct_gap_eV": 2.28, "density_g_per_cm3": 3.67, "volume_Å3_per_atom": 8.36, "magnetic_order_without_4f_moments": "none", "dimensions_of_bonding": 3, "is_polar": false, "nearest_neighbours_Å": {"Co–H": 1.52, "Li–H": 2.02, "Pr–H": 2.46}, "neighbours": {"Li": "10 H (4 at 2.02 and 6 at 2.20 Å)", "Pr": "12 H (6 at 2.46 and 6 at 2.55 Å) [distorted PrH₁₂ icosahedron]", "Co": "6 H at 1.52 Å [CoH₆ octahedron]", "H1": "1 Li at 2.02 Å and 3 Pr at 2.55 Å", "H2": "1 Co at 1.52 Å, 3 Li (1 at 2.02 and 2 at 2.20 Å) and 1 Pr at 2.46 Å"}, "shortest_distances_of_other_pairs_Å": {"Li–Co": 2.61, "Li–Li": 2.84, "Pr–Co": 3.03, "Li–Pr": 3.47}, "lowest_mixture_of_other_formulas": [{"formula": "Li3CoH6", "space_group": "P-31c", "share_of_atoms": 0.556, "formation_energy_eV_per_atom": -0.389, "structure_is_from": "our own calculations"}, {"formula": "PrH3", "space_group": "P6_3cm", "share_of_atoms": 0.222, "formation_energy_eV_per_atom": -0.647, "structure_is_by_analogy": true}, {"formula": "PrCoH6", "space_group": "R-3m", "share_of_atoms": 0.222, "formation_energy_eV_per_atom": -0.423, "structure_is_from": "Alexandria"}], "energy_above_that_mixture_meV_per_atom": -9}, "notes_on_the_results": {"notes": ["Through its 10 H, Li shares faces with 3 Li, 3 Pr and 3 Co, and corners with 6 Li and 3 Pr. Through its 12 H, Pr shares faces with 6 Li and 2 Co, edges with 6 Pr, and corners with 6 Li. Through its 6 H, Co shares faces with 6 Li and 2 Pr.", "The formation energy is relative to bcc Li, double hcp Pr, ferromagnetic fcc Co (lower in r²SCAN than its usual form) and H₂ molecules.", "No moments survive from a start with parallel spins.", "The band gap is indirect, from Γ to M. The least direct gap lies at M."]}, "run_times": {"relaxation_and_ground_state": ["The learned potential PET-OMat, first guess at the structure, which DFT may not use (12 atoms): 9 s on 4 vCPUs (AMD EPYC).", "Our DFT code, r²SCAN single point, 2 runs (12 atoms): 9 s (108 k-points, spin-polarised) and 14 s (450 k-points) on 4 vCPUs (Intel Xeon).", "Our DFT code, r²SCAN relaxation (12 atoms, 108 k-points, 7 steps): 13 s on 4 vCPUs (Intel Xeon).", "Our DFT code, r²SCAN single point with band energies, 2 runs (12 atoms, 108 k-points): 6 s (bands at 11 k-points) and 12 s (bands at 104 k-points) on 4 vCPUs (Intel Xeon).", "Together these used 4.2 vCPU-minutes."]}}